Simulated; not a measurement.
{"formula": "CaPt3As", "space_group": "P4/nmm", "property": "electric field gradients and quadrupole couplings", "method": {"name": "r²SCAN", "program": "dft", "known_error": "In our tests on 74 crystals, 83 quadrupole couplings of various elements lay typically 10% from the measured ones, and within 25% four times in five, though small ones can be far off."}, "notes": ["The gradients are for atoms at rest. Vzz is the tensor's principal value of largest size. A coupling is the size of eQVzz/h, for the isotope's tabulated quadrupole moment Q (Stone, IAEA, INDC(NDS)-0833, 2021). A site's number counts its element's sites in the structure's order.", "Spin–orbit coupling is left out, which can move the gradients at and beside Pt. In our tests it moved some heavy elements' by next to nothing, and Bi's in Bi₂Se₃ by over half."], "caution": "Some of these results are doubtful; see the notes after them.", "structure": {"origin_choice": 2, "cell": {"a": 5.712, "c": 5.671}, "sites": [["Ca", "2a", 0.75, 0.25, 0], ["Pt", "2c", 0.25, 0.25, 0.1594], ["Pt", "4e", 0, 0, 0.5], ["As", "2c", 0.25, 0.25, 0.7501]], "relaxed_in": "r²SCAN", "starting_structure": "a calculated one, made by putting other elements into a structure from the Materials Project or the Crystallography Open Database and relaxing it with the learned potential PET-OMat"}, "values": {"sites": {"Ca": {"Vzz_1e21_V_per_m2": 1.43, "asymmetry": 0.0, "isotope": "43Ca", "quadrupole_coupling_size_MHz": 1.41, "highest_NQR_line_MHz": 0.303}, "Pt1": {"Vzz_1e21_V_per_m2": null}, "Pt2": {"Vzz_1e21_V_per_m2": null}, "As": {"Vzz_1e21_V_per_m2": -3.75, "asymmetry": 0.0, "Vzz_axis": "along c (towards a neighbouring Pt)", "isotope": "75As", "quadrupole_coupling_size_MHz": 28.2, "highest_NQR_line_MHz": 14.1}}}, "ground_state": {"method": "r²SCAN", "program": "dft", "energy_above_hull_meV_per_atom": 18, "magnetic_order": "none"}, "notes_on_the_results": {"notes": ["In 10²¹ V/m², Vzz comes out as −15.2 (asymmetry 0.00) at Pt1 and +6.92 (asymmetry 0.07) at Pt2. That isn't given as a value, since it's what is left of large parts that cancel, on which our codes have disagreed.", "By Löwdin's projections, As's p orbital along the axis of Vzz holds 1.21 electrons, and the two across it 1.22 each on average. These counts move charge from anions to cations, so they compare only between sites with like neighbours, and to about 0.03 electron. In our tests an imbalance of under 0.2 electron followed the gradient poorly.", "At Ca, a coarser mesh of k-points may change the gradient by up to a quarter, or by 0.04 × 10²¹ V/m² where it is small."]}, "run_times": {"this_property": ["r²SCAN single point with electric field gradients (10 atoms, 2,000 k-points): 19 s on 16 vCPUs (AMD EPYC).", "r²SCAN single point with electric field gradients (10 atoms, 1,008 k-points): 39 s on 4 vCPUs (AMD EPYC).", "r²SCAN single point (10 atoms, 432 k-points): 25 s on 4 vCPUs (AMD EPYC).", "Together these used 9.3 vCPU-minutes."]}}